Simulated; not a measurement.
{"formula": "YSc5In4", "space_group": "P4/mmm", "property": "Bader charges", "method": {"name": "r²SCAN, with Bader's analysis of the density", "program": "our DFT code", "known_error": "In our tests on over 100 crystals, our DFT code's and VASP's mean charges of an element differed by 0.01 e in the median, and by about 0.3 e at most, in perchlorates, where our DFT code's match a calculation with all the electrons."}, "notes": ["Sites are numbered by element in the order of the structure's list, and are given only where an element's atoms differ by 0.05 e or more.", "A Bader charge is not an oxidation state: in a salt it's usually smaller, and in an alloy it also counts how the atoms share the space.", "Our own script averages the atoms' charges, and gives any maximum of the density on a bond between two like atoms of a non-metal or metalloid to those atoms.", "Electrons between the atoms, as in an electride, count as an atom's unless the density has a maximum there.", "The remaining notes are on the crystal's structure and ground state.", "r²SCAN can give a metal moments that are too large, or that the real one lacks, and can choose the wrong order."], "caution": "Some of these results are doubtful; see the notes after them.", "values": {"mean_charges_e": {"Y": null, "Sc": 1.01, "In": -1.34}, "charges_of_unlike_sites_e": {"Sc1": 1.29, "Sc2": 0.59, "Sc3": 1.29, "In1": -1.38, "In2": -1.29}, "mean_basin_volumes_Å3": {"Y": 24.2, "Sc": 16.4, "In": 31.9}, "electrons_outside_the_atoms_per_formula_unit": null}, "structure": {"cell": {"a": 3.314, "c": 21.537}, "sites": [["Y", "1a", 0, 0, 0], ["Sc", "1d", 0.5, 0.5, 0.5], ["Sc", "2h", 0.5, 0.5, 0.1166], ["Sc", "2h", 0.5, 0.5, 0.3076], ["In", "2g", 0, 0, 0.2119], ["In", "2g", 0, 0, 0.4037]], "relaxed_in": "r²SCAN", "starting_structure": "a calculated one from the Alexandria database"}, "ground_state": {"method": "r²SCAN", "program": "our DFT code", "energy_above_hull_meV_per_atom": 107, "magnetic_order": "antiferromagnetic", "kind_of_order_is_decided_in_this_method": false}, "notes_on_the_results": {"notes": ["The density has maxima away from the nuclei, whose 0.31 electrons per formula unit belong to no atom.", "Some are so faint that a small change of the density could remove them. Y has +0.60 e with them and about +0.45 without, so its charge is not settled.", "The remaining notes are on the crystal's structure and ground state.", "The magnetic order is undecided, since the lowest states are too close to rank with confidence."]}, "run_times": {"this_property": ["Our DFT code, r²SCAN single point with Bader charges (20 atoms, 242 k-points, spin-polarised): 68 s on 16 vCPUs (AMD EPYC)."]}}